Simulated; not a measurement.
{"formula": "Bi2Te2Se", "space_group": "R-3m", "property": "point defect", "of": {"defect": "Mn on Bi's site"}, "method": {"name": "HSE06 supercell at one k-point, with the atoms held where r²SCAN+rVV10 left them after a search in PBEsol, and corrected for its size", "program": "VASP 6.6.1, with our DFT code for the band gap and the permittivities, and pydefect 0.10.1 for the correction", "known_error": "Twelve levels of V to Ni in five semiconductors, none an oxide or halide, lay 0.2 eV too near the valence band on average and up to 0.75."}, "notes": ["Charges from +4 to −2 were calculated, in a supercell of 50 atoms whose images lie 11.4 Å apart. There, at one mean-value k-point, away from Γ, VASP relaxed 39 defect structures with PBEsol, and then, with r²SCAN+rVV10, the best at each charge that the defect held. A relaxation stops, often at its first step in the second functional, once it is predicted to gain under 4 meV more in the first or 8 meV in the second, and that gain is counted. One that runs out of steps may have up to 50 meV left. The size correction (after Kumagai and Oba) uses a static permittivity of 18 to 83 by axis.", "Where Mn has a partly filled d or f shell, its levels are less sure, since its structures and spins are r²SCAN's, and a hybrid too can misplace such a shell.", "The remaining notes are on the crystal's structure and ground state.", "The ground state's two gaps alone don't show whether spin–orbit coupling has inverted the bands.", "Without spin–orbit coupling, the gap in r²SCAN+rVV10 of a compound of Pb, Bi or Po can be far wider than the real one, as it is in PbTe and Bi₂Te₃.", "With spin–orbit coupling a gap in r²SCAN+rVV10 is usually too narrow, unless the bands are inverted, so it needn't be nearer the real one than the gap without."], "caution": "Some of these results are doubtful; see the notes after them.", "structure": {"cell": {"a": 4.303, "c": 30.935}, "sites": [["Bi", "6c", 0, 0, 0.3931], ["Te", "6c", 0, 0, 0.2168], ["Se", "3a", 0, 0, 0]], "relaxed_in": "r²SCAN+rVV10", "starting_structure": "a calculated one from the Materials Project"}, "values": {"host_band_gap_eV": 0.71, "stable_charges": [0, -1], "further_charges_may_be_stable": true, "transition_levels": [{"charges": "0/-1", "above_valence_band_eV": null, "below_conduction_band_eV": null}]}, "ground_state": {"method": "r²SCAN+rVV10", "program": "our DFT code", "energy_above_hull_meV_per_atom": 0, "magnetic_order": "none"}, "notes_on_the_results": {"notes": ["VASP then ran HSE06 on three of the defect's structures and on the perfect cell, with the atoms held. Those are the states that were stable in r²SCAN or might become so, and the hybrid hasn't tested any other charge. The valence-band top is the perfect cell's highest level, moved by r²SCAN's step from its k-point to the true top, and the gap of 0.7 eV is HSE06's by our DFT code. These values leave out spin–orbit coupling, which narrows the ground state's gap by 0.31 eV.", "As the Fermi level rises through the gap, the defect's charge goes from 0 to −1. (0/−1) isn't settled: at a charge of 0, a further hole may well be held like the one before it, but this method can't show by how much. It isn't known whether the defect can turn positive.", "Counting from the valence-band top, the study from r²SCAN+rVV10's energies, in the same gap, has (+1/0) at 0.05 eV; (0/−1) at 0.11 eV.", "At a charge of −1, with five unpaired electrons and 97% of the atoms' spin on one Mn, it has 3 Se at 2.76 to 2.83 Å and 3 Te at 2.93 to 2.97 Å, where Bi had 3 Te at 3.04 Å and 3 Se at 3.10 Å, and lies 0.3 Å off the site.", "These further numbers aren't settled. By HSE06's own states, at +1, 0 and −1, (0/−1) lies 0.12 eV inside the valence band.", "Places off the site weren't searched at a charge of +4, and so small an ion may lie lower at one. Only the nearest neighbours are listed, so longer bonds may be left out."]}, "run_times": {"this_property": ["Our DFT code, r²SCAN single point, 2 runs (5 atoms): 3 s (64 k-points) and 4 s (338 k-points) on 4 vCPUs (AMD EPYC).", "Our DFT code, r²SCAN single point with band energies, 3 runs (5 atoms): from 6 s (147 k-points, bands at 3 k-points) to 7 s (147 k-points, bands at 88 k-points) on 4 vCPUs (AMD EPYC), summing to 19 s.", "Our DFT code, HSE06 single point with band energies (5 atoms, 100 k-points, bands at 4 k-points): 6.5 min on 16 vCPUs (AMD EPYC).", "Our DFT code, r²SCAN DFPT Γ-point phonons, permittivity and Born charges with their ground state (5 atoms, 338 k-points, further k-points of its own for the field's response): 79 s on 16 vCPUs (AMD EPYC).", "pydefect, finite-size charge corrections, 39 runs: 2 to 4 s each on 4 vCPUs, summing to 1.7 min.", "Its runs, timed or not, include those on the perfect crystal, and the semilocal search for the defect's structures."]}}